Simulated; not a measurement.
{"formula": "Hg2ZnTe3", "space_group": "Cc", "property": "dielectric response", "method": {"name": "r²SCAN perturbation theory for the field, and r²SCAN+rVV10 finite displacements for the vibrations, at 0 K", "program": "dft", "known_error": "In our tests against measurements, in r²SCAN, electronic permittivities were typically 5% off (81 crystals)."}, "notes": ["The remaining notes are on the crystal's structure and ground state.", "With spin–orbit coupling a gap in r²SCAN+rVV10 is usually too narrow, so it needn't be nearer the real one than the gap without."], "caution": "Some of these results are doubtful; see the notes after them.", "values": {"static_permittivity": null, "electronic_permittivity": null, "ionic_permittivity": null, "refractive_index": null, "principal_refractive_indices": null, "birefringence": null, "reflectance_below_the_gap": null, "electronic_polarisability_Å3_per_formula_unit": null, "static_permittivity_tensor": null, "electronic_permittivity_tensor": null, "born_charges_e": null, "infrared_active_frequencies_cm-1": null, "permittivity_that_each_adds": null, "other_optical_frequencies_cm-1": null, "highest_polar_longitudinal_frequency_cm-1": null}, "structure": {"cell": {"a": 7.79, "b": 13.539, "c": 7.785, "beta": 109.25}, "sites": [["Hg", "4a", 0, 0.0847, 0], ["Hg", "4a", 0.0037, 0.2551, 0.4996], ["Zn", "4a", 0.0009, 0.42, 0.9984], ["Te", "4a", 0.1163, 0.4261, 0.3588], ["Te", "4a", 0.1212, 0.2603, 0.8824], ["Te", "4a", 0.1428, 0.0846, 0.3833]], "relaxed_in": "r²SCAN+rVV10", "starting_structure": "a calculated one from the Alexandria database"}, "ground_state": {"method": "r²SCAN+rVV10", "program": "dft", "energy_above_hull_meV_per_atom": 5, "magnetic_order": "none"}, "notes_on_the_results": {"notes": ["The numbers that follow are only as calculated, and are too unsure to count as results. In r²SCAN+rVV10 the least direct gap is only 0.21 eV, under our limit of 0.3 eV, below which the response to a field may not be converged.", "Electronic permittivity ε∞, with the ions held: 12.27 along b, and from 12.11 to 12.41 in the plane of a and c, with a mean of 12.27. Well below the gap and above the vibrations, the mean gives a refractive index of 3.502, and the birefringence is 0.043. The least direct gap is only 0.21 eV in r²SCAN+rVV10, whose gaps are usually too narrow, so the electronic permittivity and the figures that grow with it may be too large. In our tests r²SCAN's ε∞ was 7% above measurement in GaAs, but 29% in Cu₂O, whose band edge has d states.", "Born charges in e, as means over directions: Hg1 +2.87, Hg2 +2.87, Zn +2.13, Te1 −2.58, Te2 −2.66, Te3 −2.64.", "Static permittivity, with the ions free and the cell held: 18.5 along b, and from 18.7 to 18.9 in the plane of a and c, with a mean of 18.7. Of the 6.40 that the ions add to the mean permittivity, 0.92 comes from the vibration at 120 cm⁻¹ (kinetic energy 71% Te and 25% Hg) and 0.74 from that at 94 cm⁻¹ (62% Hg and 29% Te). The lowest vibration that adds 0.1 or more is at 22 cm⁻¹ (72% Hg and 26% Te), and adds 0.11. The polar vibrations' mean frequency, weighted by what each adds and taken over inverse squares, is 61 cm⁻¹.", "Optical vibrations at Γ, without the longitudinal shift, run from 19 to 178 cm⁻¹, and number 33. The lowest optical vibration's kinetic energy is 70% Hg and 28% Te, and the highest one's 57% Zn and 43% Te. With the field that a long polar wave brings, the highest frequency in any direction is 186 cm⁻¹.", "The lowest frequency is too near zero to tell whether the crystal would distort, since for such a vibration a real one under 20 cm⁻¹ can't be told from an imaginary one.", "Spin–orbit coupling closes the gap in r²SCAN+rVV10, so these values, which leave it out, may be far off.", "The remaining notes are on the crystal's structure and ground state.", "In r²SCAN+rVV10, a gap as narrow as this crystal's is often half the real one, or less."]}, "run_times": {"this_property": ["r²SCAN+rVV10 finite-difference Γ-point phonons with their ground state (12 atoms, 108 k-points): 6.4 min on 16 vCPUs (AMD EPYC).", "r²SCAN DFPT permittivity and Born charges with their ground state (12 atoms, 108 k-points, 240-point k-mesh for the density and further k-points of its own for the field's response): 4.3 min on 16 vCPUs (AMD EPYC).", "Together these used 2.8 vCPU-hours."]}}